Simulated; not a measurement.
{"formula": "Ca3Pt2Zn9", "space_group": "Immm", "property": "optical response and colour of a metal", "method": {"name": "r²SCAN", "program": "dft", "known_error": "In our tests on 21 metals, its reflectance near 633 nm missed the measured one by 4 percentage points in the median, but by 19 to 28 in copper, TiN and AuAl₂, and in an earlier test by 38 in VN."}, "notes": ["The spectrum is that of independent particles, without local fields or spin–orbit coupling. The free electrons' damping isn't calculated, but taken as 0.1 eV. The transitions between bands are smeared by 0.1 eV, and their lifetimes, which would smooth peaks and dips, are left out.", "A reflectance is a flat surface's at normal incidence, and the colour is that of its mirror reflection in daylight. They and ε are means over polarisations. The film is free-standing and has that mean ε, and the sunlight is AM1.5G. The sphere is far smaller than the wavelength, and a value for a range is a mean over photon energy.", "The lowest plasmon is taken as the first energy at which ε₁ rises through zero with an ε₂ under 2, or under 5 if that zero is sharp. The strongest peak of energy loss can lie far higher. Over 8 eV ε₁ often grazes zero, so the plasmon can be many eV wide, and another zero could have counted. Its energy hasn't been tested against measurement."], "structure": {"cell": {"a": 4.279, "b": 9.026, "c": 12.964}, "sites": [["Ca", "2a", 0, 0, 0], ["Ca", "4i", 0, 0, 0.3108], ["Pt", "4h", 0, 0.2076, 0.5], ["Zn", "2d", 0.5, 0, 0.5], ["Zn", "8l", 0, 0.28, 0.1229], ["Zn", "8l", 0, 0.3548, 0.3266]], "relaxed_in": "r²SCAN", "starting_structure": "a calculated one from the Alexandria database"}, "values": {"unscreened_plasma_energy_of_free_electrons_eV": 4.63, "least_unscreened_plasma_energy_over_polarisations_eV": 4.01, "polarisation_of_plasmon_and_onset": "along a", "lowest_plasmon_eV": 12.15, "interband_onset_eV": null, "reflectance_percent": {"450 nm": 58, "550 nm": 67, "633 nm": 71, "650 nm": 72}, "permittivity_at_633_nm": {"ε1": -14, "ε2": 14}, "interband_ε2": {"0.5 eV": 97, "0.75 eV": 70, "1 eV": 41, "1.25 eV": 32, "1.5 eV": 22, "2 eV": 13, "3 eV": 7.2, "5 eV": 4.7}, "plasmonic_quality_−ε1/ε2_at_633_nm": 0.99, "colour_CIELAB": {"L*": 86, "a*": -1, "b*": 8, "C*": 8}, "sunlight_absorbed_by_an_opaque_piece_percent": 28, "daylight_through_a_10_nm_film_percent": 32, "width_of_hyperbolic_range_eV": 0.0, "absorption_of_a_small_sphere_in_water_um2_per_um3": {"400 to 700 nm": 25, "700 to 1350 nm": 3.6}, "mean_interband_ε2_from_800_to_2500_nm": 48}, "ground_state": {"method": "r²SCAN", "program": "dft", "energy_above_hull_meV_per_atom": 39, "magnetic_order": "none"}, "notes_on_the_results": {"notes": ["The free electrons' plasma energy is 4.63 eV (5.3 along a, 4.0 along b and 4.5 along c). The plasmon is given for light polarised along a, where the crystal conducts best. With the transitions between bands, the lowest plasmon lies at 12.15 eV, where that polarisation's ε₁ rises through zero and ε₂, with the free electrons' part, is 1.0.", "For light polarised along a, the ε₂ of the transitions between bands is already over 1 at 0.3 eV, the lowest energy that is looked at, so no onset is given. A clear window, in which it stays under 1 just above the plasmon, is looked for only where the plasmon lies under 5 eV.", "At 633 nm, depending on the polarisation, it reflects 73% along a, 72% along b and 69% along c, a contrast of 4 points.", "The absorption of a small sphere of it in water has no strong, clear peak between 0.5 and 5 eV, but rises to 90 μm² per μm³ by 5 eV. The sphere's plasmon needs ε₁ near −3.5 and a small ε₂."]}, "run_times": {"this_property": ["r²SCAN single point with independent-particle optics (14 atoms, 288 k-points, 144-point k-mesh for the optics, 188 bands, k·p interpolation between the k-points): 2.3 min on 4 vCPUs (AMD EPYC)."]}}